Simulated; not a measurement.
{"formula": "Na3Np2TiS6", "space_group": "C2/m", "property": "magnetic ground state among collinear orders", "method": {"name": "r²SCAN", "program": "dft", "known_error": "On compounds of Ce, Yb and the actinides in our tests, it told rightly whether a magnet has a net moment or is an antiferromagnet in 29 of 41, and gave moments to 30 of 43 that have no magnetic order."}, "notes": ["The moments are spins alone, and a site's is that within a sphere whose radius is about 0.4 of its atom's shortest bond.", "A label such as S1 counts that element's sites, in the structure's order.", "The values with spin–orbit coupling rest on a further run, with no atom moved and the spins started along c. All the others leave it out. A small change in an actinide's spin doesn't show that the coupling matters little.", "A partly filled 5f shell has several states in r²SCAN, and a calculation can end in one that is up to 0.1 eV per atom above the lowest, with another gap and another ranking of the magnetic orders.", "The moments on neptunium are the spins alone, without the orbital moment, which opposes the spin and is usually as large or larger. The real moments on neptunium, and their order, may be quite different, or they may vanish.", "r²SCAN puts the filled 5f levels of neptunium too high and the empty ones too low, so the real gap may be much wider than r²SCAN's."], "caution": "Some of these results are doubtful; see the notes after them.", "structure": {"cell": {"a": 6.8, "b": 11.839, "c": 7.026, "beta": 109.16}, "sites": [["Na", "2a", 0, 0, 0], ["Na", "4g", 0, 0.3336, 0], ["Np", "4h", 0, 0.1651, 0.5], ["Ti", "2d", 0, 0.5, 0.5], ["S", "4i", 0.263, 0, 0.7257], ["S", "8j", 0.2289, 0.3452, 0.7253]], "relaxed_in": "r²SCAN", "starting_structure": "a calculated one from the Alexandria database"}, "values": {"magnetic_order": "ferromagnetic", "kind_of_order_is_decided_in_this_method": false, "net_moment_μB_per_formula_unit": 9.0, "magnetisation_T": 0.39, "site_moments_μB": {"Np": 3.58, "Ti": 0.94, "S1": -0.03, "S2": -0.03}, "with_spin_orbit": {"sizes_of_spin_moments_μB": {"Np": 3.42, "Ti": 0.98}, "net_spin_moment_μB_per_formula_unit": 8.74}, "without_it_on_the_same_k_points": {"sizes_of_spin_moments_μB": {"Np": 3.58, "Ti": 0.94}, "net_spin_moment_μB_per_formula_unit": 9.0}, "list_of_orders_from_another_structure_or_filling": [{"order": "spins opposed in half of the Np–Np pairs at 3.92 Å, half at 6.97 Å and all at 6.99 Å", "energy_meV_per_magnetic_atom": -55}, {"order": "spins opposed in half of the Np–Np pairs at 3.92 Å, half at 6.97 Å and none at 6.99 Å", "energy_meV_per_magnetic_atom": -54}, {"order": "parallel spins (1.2 μB on Ti)", "energy_meV_per_magnetic_atom": 0}, {"order": "spins opposed in none of the Np–Np pairs at 3.92 Å, all at 6.97 Å and all at 6.99 Å (1.2 μB on Ti)", "energy_meV_per_magnetic_atom": 0.1}, {"order": "spins opposed in all of the Np–Np pairs at 3.92 Å, all at 6.97 Å and none at 6.99 Å", "energy_meV_per_magnetic_atom": 4.1}, {"order": "Np opposed to Ti (0.7 μB on Ti)", "energy_meV_per_magnetic_atom": 69}]}, "ground_state": {"method": "r²SCAN", "program": "dft", "energy_above_hull_meV_per_atom": 29}, "notes_on_the_results": {"notes": ["By their coarse meshes of k-points, the list's energies can be several meV off.", "The magnetic order is undecided, since an order that lay near or below parallel spins in rougher runs has no final run on this structure. The values are for the lowest that has one.", "This is the lowest state found from 13 collinear starts. The list's distances and energies, per Np or Ti atom, are from rougher runs with fewer k-points, on the structure to which parallel spins first relaxed. With the two compared states relaxed and with the full k-points, the best other state (spins opposed in half of the pairs at 3.92 Å, half at 6.97 Å and none at 6.99 Å) lies 16.8 meV per Np or Ti atom higher. The gap depends on the magnetic order: on the k-points of the final runs in r²SCAN, an order with opposed spins at +16.8 meV per Np or Ti atom has a gap of about 0.4 eV, where the given order has none. The list leaves out further states, from −48 up.", "Parallel spins gain 99 meV per Np or Ti atom by a distortion that changes the crystal's symmetry, to which an opposed order led. Much of that gain may come from another filling of the f orbitals, and not from the atoms' moves.", "A distortion to a lower symmetry strains the crystal by up to 0.5% and shifts atoms by up to 0.04 Å, which is averaged out in the structure that is given. Before that averaging, Ti has 6 S (2 at 2.54, 2 at 2.61 and 2 at 2.62 Å); Np has 6 S (2 at 2.77, 2 at 2.78 and 2 at 2.82 Å).", "Another order, which lay 48 meV per Np or Ti atom below parallel spins in the rougher runs, has no final run on this state's structure. So their lead may be smaller.", "The list is from before parallel spins gained 99 meV per Np or Ti atom, so its differences hold much of that gain, and aren't couplings of the spins."]}}